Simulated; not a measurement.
{"formula": "HfTe4Br6", "space_group": "P-1", "property": "electric field gradients and quadrupole couplings", "method": {"name": "r²SCAN+rVV10", "program": "dft", "known_error": "In our tests on 74 crystals, 83 quadrupole couplings of various elements lay typically 10% from the measured ones, and within 25% four times in five, though small ones can be far off."}, "notes": ["The gradients are for atoms at rest. Vzz is the tensor's principal value of largest size. A coupling is the size of eQVzz/h, for the isotope's tabulated quadrupole moment Q (Stone, IAEA, INDC(NDS)-0833, 2021). A site's number counts its element's sites in the structure's order.", "Spin–orbit coupling is left out, which can move the gradients at and beside Hf and Te. In our tests it moved some heavy elements' by next to nothing, and Bi's in Bi₂Se₃ by over half.", "The remaining notes are on the crystal's structure and ground state.", "The crystal's structure is within 0.1 Å of space group C2/m."], "caution": "The crystal's structure or ground state is in some doubt; see the notes after the results.", "values": {"sites": {"Hf": {"Vzz_1e21_V_per_m2": -7.15, "asymmetry": 0.1, "isotope": "177Hf", "quadrupole_coupling_size_MHz": 582, "highest_NQR_line_MHz": 125}, "Te1": {"Vzz_1e21_V_per_m2": -38.6, "asymmetry": 0.74}, "Te2": {"Vzz_1e21_V_per_m2": -45.2, "asymmetry": 0.58}, "Br1": {"Vzz_1e21_V_per_m2": 13.7, "asymmetry": 0.71, "Vzz_axis": "at 16° to its shortest bond (to Hf)", "isotope": "79Br", "quadrupole_coupling_size_MHz": 102, "highest_NQR_line_MHz": 55.1}, "Br2": {"Vzz_1e21_V_per_m2": 13.6, "asymmetry": 0.7, "Vzz_axis": "at 16° to its shortest bond (to Hf)", "isotope": "79Br", "quadrupole_coupling_size_MHz": 102, "highest_NQR_line_MHz": 54.8}, "Br3": {"Vzz_1e21_V_per_m2": 12.9, "asymmetry": 0.33, "Vzz_axis": "towards a neighbouring Hf", "isotope": "79Br", "quadrupole_coupling_size_MHz": 96.1, "highest_NQR_line_MHz": 48.9}}}, "structure": {"cell": {"a": 6.984, "b": 7.72, "c": 7.685, "alpha": 81.87, "beta": 75.6, "gamma": 75.59}, "sites": [["Hf", "1a", 0, 0, 0], ["Te", "2i", 0.2976, 0.426, 0.4233], ["Te", "2i", 0.4998, 0.3074, 0.6909], ["Br", "2i", 0.21, 0.0365, 0.668], ["Br", "2i", 0.2138, 0.6705, 0.0326], ["Br", "2i", 0.2478, 0.1234, 0.123]], "relaxed_in": "r²SCAN+rVV10", "starting_structure": "a calculated one from the Alexandria database"}, "ground_state": {"method": "r²SCAN+rVV10", "program": "dft", "energy_above_hull_meV_per_atom": 10, "magnetic_order": "none"}, "notes_on_the_results": {"notes": ["By Löwdin's projections, Br1's p orbital along the axis of Vzz holds 1.72 electrons, and the two across it 1.85 each on average; Br2's p orbital along the axis of Vzz holds 1.72 electrons, and the two across it 1.85 each on average; Br3's p orbital along the axis of Vzz holds 1.72 electrons, and the two across it 1.84 each on average. These counts move charge from anions to cations, so they compare only between sites with like neighbours, and to about 0.03 electron. In our tests an imbalance of under 0.2 electron followed the gradient poorly.", "The remaining notes are on the crystal's structure and ground state.", "In our tests on crystals of molecules, so narrow a gap in r²SCAN+rVV10 was typically 25 to 40% narrower than HSE06's."]}, "run_times": {"this_property": ["r²SCAN+rVV10 single point with electric field gradients (11 atoms, 96 k-points): 15 s on 16 vCPUs (Intel Xeon).", "r²SCAN+rVV10 single point (11 atoms, 96 k-points): 26 s on 16 vCPUs (Intel Xeon).", "Together these used 11 vCPU-minutes."]}}